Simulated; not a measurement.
{"formula": "Li8PtO6", "space_group": "R-3", "property": "electronic permittivity and Born charges", "method": {"name": "HSE06 perturbation theory, with the ions held, on the structure from r²SCAN", "program": "dft", "known_error": "In our tests of HSE06 on 19 crystals without moments, the electronic permittivity was typically 2% from the measured one, and at worst 35% too low."}, "notes": ["The indices and the reflectance, at normal incidence, hold well below the gap and above the vibrations, and the polarisability is by Clausius and Mossotti's relation. A single permittivity is a mean over directions, and the single index and the reflectance follow from the mean electronic permittivity. The principal indices are listed lowest first, and the birefringence is their spread.", "Tensors have x along a and y in the plane of a and b, and a Born tensor is that of the atom at its site's listed position, with a row for each direction of the field. An element's sites are numbered in the structure's order.", "The structure's stability wasn't tested in HSE06.", "The values leave out spin–orbit coupling.", "The remaining notes are on the crystal's structure and ground state.", "In our tests on compounds of Rh, Ir, Pd, Pt or Au with oxygen or a halogen, the gap in r²SCAN was typically 30 to 50% narrower than HSE06's, which may itself be too wide."], "values": {"electronic_permittivity": 3.54, "refractive_index": 1.88, "principal_refractive_indices": [1.876, 1.876, 1.896], "birefringence": 0.02, "reflectance_below_the_gap": 0.094, "electronic_polarisability_Å3_per_formula_unit": 13.7, "electronic_permittivity_tensor": [[3.52, 0, 0], [0, 3.52, 0], [0, 0, 3.6]], "born_charges_e": [{"site": "Li1", "mean": 1.04, "tensor": [[1.24, -0.02, 0], [0.02, 1.24, 0], [0, 0, 0.66]]}, {"site": "Li2", "mean": 1.05, "tensor": [[1.27, 0.04, -0.18], [0.01, 0.68, 0.15], [0.01, 0.03, 1.2]]}, {"site": "Pt", "mean": 2.45, "tensor": [[2.5, 0.02, 0], [-0.02, 2.5, 0], [0, 0, 2.34]]}, {"site": "O", "mean": -1.81, "tensor": [[-1.61, 0.42, 0.27], [0.44, -2.0, -0.6], [0.32, -0.56, -1.81]]}]}, "structure": {"cell": {"a": 5.391, "c": 14.95}, "sites": [["Li", "6c", 0, 0, 0.3424], ["Li", "18f", 0.0172, 0.3158, 0.2158], ["Pt", "3a", 0, 0, 0], ["O", "18f", 0.0122, 0.3168, 0.0803]], "relaxed_in": "r²SCAN", "starting_structure": "a calculated one from the Materials Project"}, "ground_state": {"method": "r²SCAN", "program": "dft", "energy_above_hull_meV_per_atom": 0, "magnetic_order": "none"}, "run_times": {"this_property": ["HSE06 single point (15 atoms, 50 k-points): 10 s on 16 vCPUs (AMD EPYC).", "HSE06 DFPT permittivity and Born charges with their ground state (15 atoms, 50 k-points, further k-points of its own for the field's response): 35 s on 16 vCPUs (AMD EPYC).", "Together these used 12 vCPU-minutes."]}}